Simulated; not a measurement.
{"formula": "CuIn2AsSe2", "space_group": "I-4m2", "property": "surface energy and work function", "of": {"face": "(0 0 1)", "termination": "half a plane of Cu, with Se at 1.22 Å beneath it as cut"}, "method": {"name": "r²SCAN+rVV10 on a slab", "program": "dft", "known_error": "In our r²SCAN tests, work functions were 0.2 eV too low on average and up to 0.7 (37 faces of 16 crystals), and five elements' mean surface energies within 21% of measurement; compounds' are untested."}, "notes": ["The surface stress is rough: in our test on one face of a metal, it went from 0.8 to 1.9 N/m with the mesh and the thickness.", "The cut leaves half of one plane on each side, and a face that ends in a whole plane can have very different values.", "The cut breaks 11.4 Cu–Se (2.42 Å) bonds per nm², for the two new faces together.", "The slab is bare and stoichiometric. A learned potential (PET-OMat) chose its cut and starting positions, from which r²SCAN+rVV10 relaxed it. A reconstruction may have been missed, and no other thickness was tried.", "The remaining notes are on the crystal's structure and ground state.", "r²SCAN+rVV10 puts Cu's and Ag's filled d levels too high, so such a compound's gap is typically 0.6 to 1.1 eV too narrow, and can close."], "caution": "Some of these results are doubtful; see the notes after them.", "structure": {"cell": {"a": 4.189, "c": 17.451}, "sites": [["Cu", "2a", 0, 0, 0], ["In", "4e", 0, 0, 0.3391], ["As", "2c", 0, 0.5, 0.25], ["Se", "4f", 0, 0.5, 0.57]], "relaxed_in": "r²SCAN+rVV10", "starting_structure": "a calculated one from the Materials Project", "slab": {"atoms": 24, "thickness_A": 17.5, "surface_cell": {"a": 5.92, "b": 5.92, "gamma": 90.0}}}, "values": {"surface_energy_J_per_m2": 0.37, "work_function_eV": null, "tensile_surface_stress_averaged_over_directions_N_per_m": 0.2, "outer_atoms_move_out_from_slab_middle_A": {"Cu": -1.18}}, "ground_state": {"method": "r²SCAN+rVV10", "program": "dft", "energy_above_hull_meV_per_atom": 9, "magnetic_order": "none"}, "notes_on_the_results": {"notes": ["The crystal has next to no gap, but the slab has one of 0.45 eV, and its Fermi level is taken at the middle of that. So its levels are unreliable, and aren't given as values.", "Relaxing moves Cu atoms by up to 1.2 Å, so the values are of a face that has rearranged, and may no longer end as it was cut.", "The atoms of so soft a crystal can stay where the learned potential left them, with forces under the limit, so the outer atoms' moves are unsure."]}, "run_times": {"this_property": ["The learned potential PET-OMat, first guess at the structure, which DFT may not use (6 atoms): 13 s on 4 vCPUs (AMD EPYC).", "The learned potential PET-OMat, screening and relaxations of candidate slabs, 3 runs (at most 112 atoms): from 2.0 min (1 face) to 3.7 min (13 faces) on 16 vCPUs (AMD EPYC), summing to 8.0 min.", "r²SCAN+rVV10 relaxation in a fixed cell (24 atoms, 49 k-points, cell with vacuum, 4 steps): 32 s on 16 vCPUs (AMD EPYC).", "r²SCAN+rVV10 single point, 2 runs: 80 s (24 atoms, 100 k-points, cell with vacuum) and 2.0 min (12 atoms, 800 k-points) on 4 vCPUs (AMD EPYC 9R45).", "r²SCAN+rVV10 single point with band energies (24 atoms, 100 k-points, bands at 17 k-points, cell with vacuum): 1.8 min on 4 vCPUs (Intel Xeon 6975P-C).", "r²SCAN+rVV10 relaxation in a fixed cell, 4 runs (cell with vacuum): from 1.7 min (24 atoms, 36 k-points, 5 steps) to 15 min (60 atoms, 20 k-points, 10 steps) on 16 vCPUs (Intel Xeon), summing to 21 min.", "r²SCAN+rVV10 single point, 5 runs: from 1.7 min (12 atoms, 700 k-points) to 6.7 min (60 atoms, 35 k-points, cell with vacuum) on 16 vCPUs (Intel Xeon), summing to 15 min.", "r²SCAN+rVV10 single point, 2 runs (6 atoms): 5.2 min (1,300 k-points) and 5.5 min (1,248 k-points) on 4 vCPUs (Intel Xeon).", "Together these used 13 vCPU-hours.", "These runs were for 5 cuts of its faces together."]}}